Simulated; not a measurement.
{"formula": "Y4Se7S", "space_group": "P1", "property": "band gap under pressure", "method": {"name": "r²SCAN, from cells of slightly less and more volume with the shape and atoms relaxed, at 0 K", "program": "dft", "known_error": "In our tests of r²SCAN on nine mostly stiff crystals without moments, the gap's dE/d ln V was on average 1.0 eV from the measured one and its dE/dP 7 meV per GPa, though a soft crystal's error per GPa can be many times that."}, "caution": "The crystal's structure or ground state is in some doubt; see the notes after the results.", "values": {"gap_slope_with_pressure_meV_per_GPa": -67.7, "gap_slope_with_log_volume_eV": 5.05, "least_direct_gap_slope_with_log_volume_eV": 2.99, "hydrostatic_bulk_modulus_GPa": 74.6}, "structure": {"cell": {"a": 4.058, "b": 8.234, "c": 8.212, "alpha": 90.2, "beta": 90.03, "gamma": 89.95}, "sites": [["Y", "1a", 0, 0, 0], ["Y", "1a", 0.048, 0.4998, 0.0102], ["Y", "1a", 0.4837, 0.7602, 0.56], ["Y", "1a", 0.5585, 0.2475, 0.5589], ["Se", "1a", 0.0297, 0.5008, 0.6534], ["Se", "1a", 0.0865, 0.2452, 0.2865], ["Se", "1a", 0.4632, 0.0058, 0.2798], ["Se", "1a", 0.5132, 0.753, 0.9127], ["Se", "1a", 0.5291, 0.2503, 0.9126], ["Se", "1a", 0.578, 0.5081, 0.282], ["Se", "1a", 0.9532, 0.7476, 0.2858], ["S", "1a", 0.0103, 0.0001, 0.6514]], "relaxed_in": "r²SCAN", "starting_structure": "a guess, made by putting other elements into another crystal's structure, and relaxing or resizing it with learned potentials"}, "ground_state": {"method": "r²SCAN", "program": "dft", "energy_above_hull_meV_per_atom": 34, "band_gap_eV": 0.16, "magnetic_order": "none"}, "notes_on_the_results": {"notes": ["With 1% less and more volume (steps of 0.01 in ln V), and the shape and atoms relaxed, the pressure changes by +0.77 and −0.73 GPa, which is a bulk modulus of 74.6 GPa. Each 1% of volume changes a by 0.36%, b by 0.36% and c by 0.28%, and the angles too.", "The r²SCAN gap changes by −50 meV when squeezed and by +51 meV when stretched, so dE/d ln V is 5.05 eV and dE/dP is −67.7 meV per GPa.", "The least direct gap changes by −30 meV when squeezed and by +30 meV when stretched, so its dE/d ln V is 2.99 eV and its dE/dP is −40.1 meV per GPa.", "The remaining notes are on the crystal's structure and ground state.", "In r²SCAN, a gap as narrow as this crystal's is often half the real one, or less."]}, "run_times": {"this_property": ["r²SCAN relaxation in a fixed cell, 9 runs (12 atoms, 144 k-points): from 20 s (1 step) to 84 s (6 steps) on 16 vCPUs (AMD EPYC), summing to 7.4 min.", "r²SCAN single point with band energies, 3 runs (12 atoms, 80 k-points, bands at 250 k-points): 24 to 30 s each on 16 vCPUs (AMD EPYC), summing to 84 s.", "Together these used 2.4 vCPU-hours."]}}